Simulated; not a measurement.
{"formula": "ScF3", "space_group": "Pm-3m", "property": "effective masses", "method": {"name": "r²SCAN without spin–orbit coupling or phonons, as the bare bands' conductivity masses, averaged over each edge's carriers at 300 K", "program": "The DFT code and BoltzTraP2 26.3.1"}, "notes": ["The distance to the next band is the least at one k-point, among the states within 0.1 eV of the edge.", "The remaining notes are on the crystal's structure and ground state.", "The gap of a halide in r²SCAN is typically 25 to 35% too narrow, by our tests."], "caution": "Some of these results are doubtful; see the notes after them.", "structure": {"cell": {"a": 4.03}, "sites": [["Sc", "1a", 0, 0, 0], ["F", "3d", 0.5, 0, 0]], "relaxed_in": "r²SCAN", "starting_structure": "a measured one from the Crystallography Open Database"}, "values": {"electron_mass_mₑ": 1.8, "electron_density_of_states_mass_mₑ": 7.5, "effective_density_of_conduction_states_at_300_K_per_cm3": 5.1e+20, "conduction_bottom_at": "Γ", "distance_to_the_next_conduction_band_eV": 0.0, "hole_mass_mₑ": 4.1, "hole_density_of_states_mass_mₑ": 17, "effective_density_of_valence_states_at_300_K_per_cm3": 1.8e+21, "valence_top_at": "R", "distance_to_the_next_valence_band_eV": 0.0}, "ground_state": {"method": "r²SCAN", "program": "dft", "energy_above_hull_meV_per_atom": 0, "magnetic_order": "none"}, "notes_on_the_results": {"notes": ["Three bands meet at the conduction bottom.", "Three bands meet at the valence top."], "on_the_method": {"known_error": "We have no test on bands as narrow as its holes', whose masses depend strongly on the functional, and whose real carriers often hop as small polarons, while in our tests the electrons' masses of 12 semiconductors were 8% off HSE06's."}}, "run_times": {"this_property": ["r²SCAN single point with band energies, 7 runs (4 atoms, 128 k-points): from 1 s (bands at 66 k-points) to 5 s (bands at 225 k-points) on 4 vCPUs (AMD EPYC), summing to 19 s.", "BoltzTraP2, band interpolation and Boltzmann transport (4 atoms, 6 bands, 536 irreducible k-points): 24 s on 4 vCPUs (AMD EPYC).", "Together these used 2.9 vCPU-minutes."]}}